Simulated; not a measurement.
{"formula": "ZnSi64", "space_group": "P-43m", "property": "relaxed structure and formation energy", "method": {"name": "r²SCAN", "program": "dft", "known_error": "On alloys and other crystals with few anions or none in our tests, it missed measured formation enthalpies by 0.05 eV per atom and volumes by 1.5% on average. Its competing phases and elements may have used any of our builds. Put on one zero, their energies agreed within 0.13 meV per atom in nine of ten, but about one magnetic run in fifty ended in another state."}, "notes": ["A learned potential took the relaxation's first steps, and DFT finished it. No distortion of lower symmetry was looked for, except any that an order of spins or orbitals brings, so the crystal may be unstable against one.", "The hull is built from a list of measured and predicted phases of these elements, in the same method. Most of those were relaxed by a learned potential and then loosely by DFT, which in a few left the potential's cell as it was.", "A label such as Si1 counts that element's sites, in the structure's order.", "The formation energy is relative to hcp Zn and diamond Si.", "Our list of phases has no other structure of this formula, so none was compared."], "caution": "Some of these results are doubtful; see the notes after them.", "structure": {"cell": {"a": 10.915}, "sites": [["Zn", "1a", 0, 0, 0], ["Si", "4e", 0.1297, 0.1297, 0.1297], ["Si", "4e", 0.2545, 0.2545, 0.2545], ["Si", "4e", 0.625, 0.625, 0.625], ["Si", "4e", 0.75, 0.75, 0.75], ["Si", "6f", 0.2529, 0, 0], ["Si", "6g", 0.2501, 0.5, 0.5], ["Si", "12h", 0.2503, 0.5, 0], ["Si", "12i", 0.1255, 0.1255, 0.624], ["Si", "12i", 0.3762, 0.3762, 0.1247]], "relaxed_in": "r²SCAN", "before_relaxation": {"source": "a calculated one from the Open Quantum Materials Database", "space_group": "P-43m", "cell": {"a": 10.96}, "sites": [["Zn", "1a", 0, 0, 0], ["Si", "4e", 0.1302, 0.1302, 0.1302], ["Si", "4e", 0.2549, 0.2549, 0.2549], ["Si", "4e", 0.6251, 0.6251, 0.6251], ["Si", "4e", 0.7501, 0.7501, 0.7501], ["Si", "6f", 0.2529, 0, 0], ["Si", "6g", 0.2502, 0.5, 0.5], ["Si", "12h", 0.2503, 0.5, 0], ["Si", "12i", 0.1254, 0.1254, 0.6239], ["Si", "12i", 0.3763, 0.3763, 0.1246]]}}, "values": {"formation_energy_eV_per_atom": 0.039, "energy_above_hull_meV_per_atom": 39, "cohesive_energy_eV_per_atom": 4.58, "band_gap_eV": 0.06, "density_g_per_cm3": 2.38, "volume_Å3_per_atom": 20.01, "magnetic_order": "none", "dimensions_of_bonding": 3, "is_polar": false, "nearest_neighbours_Å": {"Si–Si": 2.35, "Zn–Si": 2.45}, "neighbours": {"Zn": "10 Si (4 at 2.45 and 6 at 2.76 Å)", "Si1": "4 Si (1 at 2.36 and 3 at 2.41 Å) and 1 Zn at 2.45 Å", "Si2, Si3, Si4, Si6, Si7, Si8 and Si9": "4 Si at 2.35 to 2.36 Å [tetrahedron]", "Si5": "4 Si (2 at 2.36 and 2 at 2.41 Å) and 1 Zn at 2.76 Å"}, "lowest_mixture_of_other_formulas": [{"formula": "Si", "share_of_atoms": 0.985}, {"formula": "Zn", "share_of_atoms": 0.015}], "energy_above_that_mixture_meV_per_atom": 39}, "notes_on_the_results": {"notes": ["No moments survive from a start with parallel spins.", "Whether the band gap is direct is left open, since the calculated cell is nearly 32 copies of a smaller one, whose bands it folds together.", "In r²SCAN, a gap as narrow as this crystal's is often half the real one, or less."]}, "run_times": {"relaxation_and_ground_state": ["The learned potential PET-MAD, first guess at the structure, which DFT may not use (65 atoms): 24 s on 4 vCPUs (AMD EPYC).", "r²SCAN single point, 5 runs (65 atoms): from 12 s (32 k-points, light settings) to 44 s (256 k-points) on 16 vCPUs (AMD EPYC), summing to 1.9 min.", "r²SCAN relaxation (65 atoms, 3×3×3 k-mesh, 4 steps): 16 s on 16 vCPUs (AMD EPYC).", "r²SCAN single point with band energies, 2 runs (65 atoms, 54 k-points): 30 s (bands at 8 k-points) and 39 s (bands at 19 k-points) on 16 vCPUs (AMD EPYC).", "Together these used 54 vCPU-minutes."]}}